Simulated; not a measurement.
{"formula": "Sc2ZrIn", "space_group": "I-4m2", "property": "magnetic ground state among collinear orders", "method": {"name": "r²SCAN", "program": "dft", "known_error": "On metals with no moment on V to Ni or in an f shell in our tests, it told rightly whether a magnet has a net moment or is an antiferromagnet in 4 of 7, gave moments to 7 of 18 that have no magnetic order, and made weak magnets' moments several times too large. Its competing phases and elements may have used any of our builds. Put on one zero, their energies agreed within 0.13 meV per atom in nine of ten, but about one magnetic run in fifty ended in another state."}, "notes": ["The moments are spins alone, and a site's is that within a sphere whose radius is about 0.4 of its atom's shortest bond.", "A label such as Sc1 counts that element's sites, in the structure's order.", "r²SCAN can give a metal moments that are too large, or that the real one lacks, and can choose the wrong order."], "caution": "Some of these results are doubtful; see the notes after them.", "values": {"magnetic_order": "antiferromagnetic", "kind_of_order_is_decided_in_this_method": true, "net_moment_μB_per_formula_unit": 0.0, "site_moments_μB": {"Sc1": [0.12, -0.12], "Sc2": [0.03, -0.03], "Zr": [0.64, -0.64]}, "list_of_orders": [{"order": "the ground state's order (spins opposed in half of the Zr–Zr pairs at 4.36 Å)", "energy_meV_per_magnetic_atom": -33}, {"order": "parallel spins (0.3 μB on Sc)", "energy_meV_per_magnetic_atom": 0}, {"order": "spins opposed in all of the Zr–Zr pairs at 4.36 Å (0.8 μB on Zr)", "energy_meV_per_magnetic_atom": 1.3}]}, "structure": {"cell": {"a": 4.363, "c": 9.629}, "sites": [["Sc", "2a", 0, 0, 0], ["Sc", "2c", 0, 0.5, 0.25], ["Zr", "2b", 0, 0, 0.5], ["In", "2d", 0, 0.5, 0.75]], "relaxed_in": "r²SCAN", "starting_structure": "a calculated one from the Alexandria database"}, "ground_state": {"method": "r²SCAN", "program": "dft", "energy_above_hull_meV_per_atom": 54}, "notes_on_the_results": {"notes": ["By their coarse meshes of k-points, the list's energies can be several meV off.", "Spins are opposed in half of the Zr–Zr pairs at 4.36 Å and in half at 5.72 Å. The spins form alternating (101) layers, 4.0 Å apart.", "This is the lowest state found from 11 collinear starts. The list's distances and energies, per Zr, are from rougher runs with fewer k-points, on the structure relaxed from parallel spins. With the two compared states relaxed and with the full k-points, this state lies 37 meV per Zr below parallel spins. The list leaves out further states, from +25 up.", "In its magnetic order, a distortion strains the crystal by up to 0.4% and shifts atoms by up to 0.01 Å, which is averaged out in the structure that is given."]}}